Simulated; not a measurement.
{"formula": "BaCaSn", "space_group": "Pnma", "property": "Seebeck coefficient against doping and temperature", "of": {"carriers": "electrons"}, "method": {"name": "Boltzmann equation at a constant relaxation time, on r²SCAN's bands with spin–orbit coupling", "program": "The DFT code and BoltzTraP2 26.3.1", "known_error": "In our tests on 18 doped crystals with gaps under 1 eV in r²SCAN, it missed 76 measured coefficients by 24 μV/K in the median, and nine in ten by under 100. Our checks add no k-points between the lines that a note describes, so a value can occasionally be off by several times what they show, above all where many bands cross near an edge, as in a supercell."}, "notes": ["The undoped values hang on the gap, and the coefficient above all on the assumption that electrons and holes have the same relaxation time. At 300 K they hold only for a perfect crystal, since a real one's defects can outnumber so few carriers.", "Each mass is that of one parabolic band with as many electrons and the same conductivity or Seebeck coefficient. Those are of the electrons alone, and count the undoped crystal's own among them.", "The values without an axis are for grains of all orientations side by side.", "While one sign of carrier conducts, the coefficient depends on how the relaxation time changes with energy, and not on its length. The second set of values has scattering in proportion to the density of states, which in doped crystals missed measurements by more, nearly always falling short, and sometimes had the wrong sign.", "Doping only moves the Fermi level in the static crystal's bands, which is crude at 10²¹ per cm³. Phonon drag and polarons are left out, and whether the crystal can be so doped or so heated isn't calculated."], "caution": "Some of these results are doubtful; see the notes after them.", "structure": {"cell": {"a": 8.898, "b": 5.318, "c": 9.674}, "sites": [["Ba", "4c", 0.0207, 0.25, 0.1818], ["Ca", "4c", 0.1441, 0.25, 0.5728], ["Sn", "4c", 0.2768, 0.25, 0.8929]], "relaxed_in": "r²SCAN", "starting_structure": "a calculated one from the Materials Project"}, "values": {"net_doping_per_cm3": [1e+18, 1e+19, 1e+20, 1e+21], "seebeck_coefficient_microvolt_per_K": {"300 K": [-368, -182, -59, -49], "600 K": [-355, -275, -124, -75], "900 K": [-194, -264, -190, -96]}, "seebeck_coefficient_with_scattering_by_density_of_states_microvolt_per_K": {"300 K": [-318, -134, -16, 71], "600 K": [-367, -209, -47, 63], "900 K": [-269, -236, -92, 40]}, "seebeck_coefficient_by_axis_microvolt_per_K": {"a": {"300 K": [-375, -187, -58, -89], "600 K": [-213, -280, -140, -126], "900 K": [-36, -198, -227, -143]}, "b": {"300 K": [-368, -181, -59, -38], "600 K": [-369, -273, -120, -57], "900 K": [-209, -265, -179, -76]}, "c": {"300 K": [-366, -180, -61, -43], "600 K": [-429, -277, -127, -73], "900 K": [-332, -320, -195, -102]}}, "conductivity_over_relaxation_time_1e18_per_ohm_m_s": {"300 K": [0.091, 0.88, 6.8, 30], "600 K": [0.11, 0.75, 6.0, 26], "900 K": [0.55, 0.82, 4.6, 23]}, "conductivity_over_relaxation_time_by_axis_1e18_per_ohm_m_s": {"a": {"300 K": [0.035, 0.35, 2.8, 18], "600 K": [0.053, 0.3, 2.5, 17], "900 K": [0.32, 0.41, 2.2, 15]}, "b": {"300 K": [0.19, 1.8, 14, 54], "600 K": [0.23, 1.5, 12, 47], "900 K": [1.1, 1.6, 9.0, 39]}, "c": {"300 K": [0.051, 0.49, 3.8, 18], "600 K": [0.06, 0.42, 3.4, 15], "900 K": [0.26, 0.44, 2.6, 13]}}, "undoped_seebeck_coefficient_microvolt_per_K": {"300 K": -381, "600 K": -232, "900 K": -180}, "undoped_seebeck_coefficient_with_scattering_by_density_of_states_microvolt_per_K": {"300 K": -783, "600 K": -401, "900 K": -271}, "undoped_seebeck_coefficient_by_axis_microvolt_per_K": {"a": {"300 K": 198, "600 K": 58, "900 K": -12}, "b": {"300 K": -474, "600 K": -272, "900 K": -196}, "c": {"300 K": -812, "600 K": -448, "900 K": -330}}, "undoped_conductivity_over_relaxation_time_1e18_per_ohm_m_s": {"300 K": 0.00031, "600 K": 0.072, "900 K": 0.53}, "undoped_conductivity_over_relaxation_time_by_axis_1e18_per_ohm_m_s": {"a": {"300 K": 0.0002, "600 K": 0.043, "900 K": 0.32}, "b": {"300 K": 0.0006, "600 K": 0.14, "900 K": 1.0}, "c": {"300 K": 0.00014, "600 K": 0.032, "900 K": 0.25}}, "undoped_carriers_of_each_sign_per_cm3": {"300 K": 2500000000000000.0, "600 K": 7.2e+17, "900 K": 7.4e+18}, "fermi_level_above_the_conduction_band_bottom_eV": {"300 K": [-0.05, 0.03, 0.17, 0.41], "600 K": [-0.14, -0.03, 0.14, 0.38], "900 K": [-0.14, -0.09, 0.08, 0.34]}, "conductivity_mass_in_electron_masses": {"300 K": [0.31, 0.32, 0.41, 0.94], "600 K": [0.37, 0.38, 0.47, 1.1], "900 K": [0.51, 0.52, 0.61, 1.2]}, "seebeck_mass_in_electron_masses": {"300 K": [0.38, 0.38, 0.43, 1.6], "600 K": [0.42, 0.42, 0.51, 1.3], "900 K": [0.54, 0.55, 0.64, 1.1]}, "highest_power_factor_over_relaxation_time_1e10_W_per_m_K2_s": {"300 K": 7.2, "600 K": 15, "900 K": 22}, "doping_at_that_power_factor_per_cm3": {"300 K": 1e+21, "600 K": 9e+20, "900 K": 7e+20}, "seebeck_coefficient_at_that_power_factor_microvolt_per_K": {"300 K": -49, "600 K": -76, "900 K": -111}, "with_a_coefficient_of_at_least_100_microvolt_per_K": {"highest_power_factor_over_relaxation_time_1e10_W_per_m_K2_s": {"300 K": 3.0, "600 K": 10}, "doping_at_that_power_factor_per_cm3": {"300 K": 2e+19, "600 K": 2e+20}, "seebeck_coefficient_at_that_power_factor_microvolt_per_K": {"300 K": -139, "600 K": -100}}, "gap_of_these_bands_eV": 0.47}, "ground_state": {"method": "r²SCAN", "program": "dft", "energy_above_hull_meV_per_atom": 0, "magnetic_order": "none"}, "notes_on_the_results": {"notes": ["The undoped crystal's own electrons and holes change the coefficient by 10 μV/K or more up to 10¹⁸ per cm³ at 600 K and up to 10¹⁹ at 900 K, and the second set's often at heavier doping and lower temperature too. Those values hang on the gap, and on giving electrons and holes the same relaxation time. r²SCAN usually makes a gap too narrow. HSE06 gives these bands a gap of 0.57 eV.", "The bands have a gap of 0.47 eV, against a gap of 0.51 eV without spin–orbit coupling.", "Within 0.3 eV of their bottom, the conduction bands have minima at Γ (one valley).", "The sums count the calculated bands' states within 1.2 eV of the band edges, with BoltzTraP2's limit on the Fermi function's argument (fd._FD_XMAX) set to 60. For the second set, our script finds the mean squared velocity at each energy in bins of 0.005 meV, on up to eight randomly shifted k-meshes.", "BoltzTraP2 interpolated the bands from 461 k-points that symmetry leaves distinct, and misses further points near the edges by about 1 meV. The crystal's lattice planes lie up to 9.7 Å apart, so each k-point near a band edge was put on a line of 12 across the zone, at right angles to those planes. As a check, the sums were repeated with lines of half as many, and with a Fourier series that is smoother from one line to the next, each time with other random shifts. That changes the given tables of Seebeck coefficients and conductivities by 4% or less, with a coefficient's size taken as at least 86 μV/K and at most 500.", "The highest power factor is sought among the dopings of 10¹⁷ to 10²¹ per cm³ that give the coefficient the carriers' own sign, and leave the Fermi level within 0.5 eV of the gap. At 300 K it is still rising at one of those limits. At 300 and 600 K its coefficient is under 100 μV/K in size, so the carriers' own conduction of heat would leave a poor thermoelectric.", "The remaining notes are on the crystal's structure and ground state.", "At its size, the gap in r²SCAN is typically 20 to 40% too narrow, by our tests, and can be under half the real one."]}, "run_times": {"this_property": ["r²SCAN+SOC single point with band energies, 6 runs (12 atoms, 54 k-points): from 31 s (bands at 24 k-points) to 3.1 min (bands at 132 k-points) on 16 vCPUs, summing to 8.5 min.", "BoltzTraP2, band interpolation and Boltzmann transport, 3 runs (12 atoms, 17 bands): from 13 s to 20 s (both of those: 461 irreducible k-points) on 4 vCPUs (Intel Xeon), summing to 51 s.", "BoltzTraP2, band interpolation and search for valleys (12 atoms, 17 bands, 204 irreducible k-points): 5 s on 4 vCPUs (AMD EPYC).", "Together these used 2.3 vCPU-hours."]}}